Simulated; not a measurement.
{"film": "amorphous InGaZnO₄ of low density (5.24 g/cm³)", "defect": "an oxygen vacancy", "method": "Plane-wave PAW DFT in VASP 6.6.1, with the potentials In_d, Ga_d_GW, Zn, O and H, at 450 eV, in a periodic amorphous cell of about 72 metal atoms, made self-consistent at the one k-point (¼, ¼, ¼). Each run begins with a rough one in PBEsol, which in a charged cell gives a BRMIX warning, as it starts from neutral atoms. Every run is a single point at a structure that r²SCAN relaxed in our DFT code, in a cell that a learned potential had quenched. A defect's structure is a minimum from a search about one site. It needn't be the lowest there, nor its charge the stable one. The cell has one defect for about 100 O, and a uniform background cancels any charge. Its O are matched to the perfect film's by the least movement, which also names any vacant site, and a distance from the defect is from the nearest of that site and its H. r²SCAN and LAK are meta-GGAs, and HSE06 is a screened hybrid. A quadrupole coupling, as NMR sees it, is C_Q = eQV_zz/h, where V_zz is the largest principal value in size of the electric field gradient at the nucleus, with the atoms at rest and no spin. η is that tensor's asymmetry, from 0 to 1, and near 1 the sign of C_Q means little. Q is 2.85783 for ²H, −25.58 for ¹⁷O, 772 for ¹¹⁵In, 107 for ⁷¹Ga and 122 for ⁶⁷Zn, in mb (Pyykkö, Mol. Phys. 116, 1328, 2018), the last good to 8%. The cores are frozen, so their polarisation is left out. The atoms described are any H, any hydroxyl's O, the nearest metal to any H on metal and, where electrons are trapped, the nearby metal or pair of metals whose spheres gain most s electrons in r²SCAN. Beside an H, those must also match the metals that hold the electrons in our DFT code. If that leaves no O or no metal, the most changed one is added, which is that within 4 Å whose 1s level the defect moves most, up or down. In, Ga and Zn count as bonded to O within 2.65, 2.35 and 2.5 Å, and to H within 2.45, 2.2 and 2.25, and H to O within 1.3.", "film's_making": "The film is modelled by 8 cubic, periodic and stoichiometric cells of 168 atoms, with no surface and no hydrogen of their own. A learned potential cooled each from a melt, at 10 K/ps from 1,900 to 700 K, in a swollen box that it then released, which left it less dense, with wider voids. r²SCAN relaxed the cells to zero pressure, though a cube keeps a shear stress of about 1 GPa, and aged them: it put a vacancy (neutral, and +2) or a proton at each O, or a hydride beside each metal atom, relaxed, undid that and relaxed again, and kept any form that was over 0.04 eV lower with no O–O or metal–metal bond. A wider search can still find lower ones. A sputtered or ALD film isn't made so, and its structure may differ.", "known_errors": "Against PySCF's r²SCAN with all electrons in 11 small molecules, the gradients at In, Ga and Zn were on average 10 to 12% too small with the usual potentials, and 2 to 4% with semicore ones, which free the next s and p shells. With either they were about 4% too small at O, and 3% too large at H. In four cells of amorphous InGaZnO₄, semicore potentials raised In's by 10%, Ga's by 9% and Zn's by 4%. No value here is corrected for that. In five defects' cells with the usual potentials, a cutoff of 600 eV or four k-points moved an element's in r²SCAN by under 1% on average. No larger cell was tried, and no second code has repeated a film.", "lab_check": "Against seven measured couplings of Zn, Ga and O in crystalline oxides and hydroxides, r²SCAN's median miss was 20%, which misses our bar of 15%, LAK's 20% and HSE06's 18%. r²SCAN's were 20 to 26% too small at three Ga, 43% at the one Zn, and up to 17% too large at three O. With semicore potentials, which we tried afterwards, its median miss was 18%. We found none at In or H, or in a film.", "series": "Quadrupole couplings: oxygen vacancies in amorphous InGaZnO₄ of low density (5.24 g/cm³)", "cell": {"name": "cell 4, site 157", "atoms_with_no_defect": "In24 Ga24 Zn24 O96", "side_Å": 13.5, "film's_density_g/cm³": 5.24}, "charge": "+2", "metals_about_the_vacant_site_in_the_perfect_film": "GaZn3", "atoms_within_4_Å_of_the_defect_or_described_below,_by_their_numbers_in_this_cell,_xyz_in_Å": "the vacant site: 0.00 0.00 0.00; Zn 58: -1.59 -0.56 -0.53; O 145: -0.41 -1.85 0.37; Ga 36: 0.84 -1.58 -0.98; O 141: -0.37 -0.63 -2.03; O 74: 2.44 -0.70 -0.84; Zn 64: 0.82 2.63 -0.08; Zn 55: 0.66 0.70 2.61; O 159: -0.95 -0.18 2.62; O 130: -3.04 0.15 0.31; O 162: 0.65 2.59 1.80; In 23: -0.89 -2.27 2.55; O 88: 2.48 0.80 2.50; O 103: -0.51 3.39 -1.17; O 85: -2.03 2.85 1.12; In 3: 2.98 0.95 -1.95; O 158: 2.28 2.66 -1.19; Ga 43: -3.06 1.38 1.71; O 150: 1.17 -3.39 -1.43", "about_this_form": ["The film doesn't go back once this defect is undone, so its changes include a lasting rearrangement."], "nuclei": [{"nucleus": "¹⁷O of atom 159", "is": "the most changed O within 4 Å", "neighbours_(and_how_many_O_each_metal_has)": "Zn at 1.84 Å (4 O), In at 2.09 Å (5 O), In at 2.14 Å (5 O)", "from_the_defect_Å": 2.79, "in_the_perfect_film": "Zn at 1.91 Å (4 O), In at 2.10 Å (5 O), Zn at 2.10 Å (4 O), In at 2.22 Å (5 O)", "moved_from_there_Å": 0.39, "in_the_perfect_film_in_r²SCAN": {"C_Q_MHz": 2.75, "η": 0.6}, "C_Q_MHz": {"r²SCAN": -2.69, "LAK": -2.63, "HSE06": -2.71}, "η": {"r²SCAN": 0.57, "LAK": 0.53, "HSE06": 0.61}}, {"nucleus": "⁶⁷Zn of atom 58", "is": "the most changed metal within 4 Å", "neighbours": "O at 1.82, 1.94 and 1.97 Å; nearest metal Ga at 2.67 Å", "from_the_defect_Å": 1.77, "in_the_perfect_film": "O at 1.85, 1.90, 2.06 and 2.10 Å; nearest metal Zn at 2.93 Å", "moved_from_there_Å": 1.3, "in_the_perfect_film_in_r²SCAN": {"C_Q_MHz": 28.7, "η": 0.86}, "C_Q_MHz": {"r²SCAN": 48.6, "LAK": 49.0, "HSE06": 49.7}, "η": {"r²SCAN": 0.68, "LAK": 0.65, "HSE06": 0.73}}], "other_atoms_within_4_Å": {"columns": "the atom (and its neighbours), its distance from the defect in Å, C_Q in MHz in the perfect film in r²SCAN, the same here in r²SCAN, LAK and HSE06, and η here in r²SCAN", "rows": ["O 145 (InGaZn2) 1.93 -2.52 4.32 3.96 4.50 0.76", "Ga 36 (4 O) 2.05 16.8 15.0 15.0 15.6 0.88", "O 141 (InGaZn, was InGa2) 2.16 5.20 5.20 4.74 5.41 0.35", "O 74 (In2Ga) 2.67 5.65 5.47 5.00 5.75 0.58", "Zn 64 (3 O, was 4 O) 2.76 16.1 58.0 58.8 58.6 0.17", "Zn 55 (4 O) 2.78 -33.5 -45.4 -45.3 -48.4 0.70", "O 130 (GaZn2) 3.06 5.35 4.81 4.52 4.92 0.63", "O 162 (GaZn3) 3.22 -2.92 2.38 2.24 2.48 0.47", "In 23 (5 O) 3.52 224 238 235 250 0.72", "O 88 (InZn2) 3.61 4.35 3.40 3.14 3.55 0.37", "O 103 (InGaZn) 3.63 5.04 4.98 4.57 5.18 0.10", "O 85 (Ga3) 3.68 5.69 6.15 5.82 6.32 0.23", "In 3 (5 O) 3.68 -220 -131 -130 -138 0.98", "O 158 (InZn2) 3.70 4.98 5.05 4.72 5.23 0.50", "Ga 43 (4 O) 3.77 -12.1 -17.3 -17.5 -18.1 0.23", "O 150 (Ga2Zn2) 3.87 3.22 2.68 2.56 2.78 0.62"]}, "run_times": ["r²SCAN ground state, with core levels and field gradients, in VASP, 2 runs (167 to 168 atoms): 655 to 833 s each on 16 vCPUs (AMD EPYC).", "LAK ground state, with core levels and field gradients, in VASP (167 atoms): 732 s on 16 vCPUs (Intel Xeon).", "HSE06 ground state, with core levels and field gradients, in VASP (167 atoms): 2,757 s on 16 vCPUs (Intel Xeon)."]}